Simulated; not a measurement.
{"formula": "Au2In2Sn", "space_group": "Cmcm", "property": "relaxed structure and formation energy", "method": {"name": "r²SCAN", "program": "our DFT code", "known_error": "On alloys and other crystals with few anions or none in our tests, it missed measured formation enthalpies by 0.05 eV per atom and volumes by 1.5% on average. Its competing phases and elements may have used any of our builds. Put on one zero, their energies agreed within 0.13 meV per atom in nine of ten, but about one magnetic run in fifty ended in another state."}, "notes": ["The values with spin–orbit coupling rest on a further run, with no atom moved. All the others leave it out. In our tests on six compounds, our DFT code and VASP differed by 0.01 eV per atom on average in the coupling's effect on the formation energy.", "The hull is built from a list of measured and predicted phases of these elements, in the same method. Most of those were relaxed by a learned potential and then loosely by DFT, which in a few left the potential's cell as it was.", "In our tests the cohesive energies of 22 transition metals missed by 0.4 eV per atom on average, and a compound carries its elements' errors in proportion.", "The states at the Fermi level are averaged over about 0.1 eV.", "A label such as Au1 counts that element's sites, in the structure's order.", "The formation energy is relative to fcc Au, tetragonal In and grey Sn.", "Our list of phases has no other structure of this formula, so none was compared.", "r²SCAN puts grey tin, the reference for Sn, about 0.1 eV per atom too far below white tin, the metal (against the real difference in Mehl et al., arXiv:2010.07168). So a metal's formation energy can be about 0.1 eV too high for each Sn atom, as our fit to measured intermetallics also finds, with a wide scatter. That changes its energy above the hull only where elemental Sn is a competing phase."], "values": {"formation_energy_eV_per_atom": -0.21, "energy_above_hull_meV_per_atom": 32, "cohesive_energy_eV_per_atom": 3.19, "band_gap_eV": 0.0, "states_at_fermi_level_per_eV_per_atom": 0.33, "unenhanced_sommerfeld_coefficient_mJ_per_K2_per_mol_of_atoms": 0.79, "density_g_per_cm3": 10.12, "volume_Å3_per_atom": 24.35, "magnetic_order": "none", "formation_energy_with_spin_orbit_eV_per_atom": -0.225, "band_gap_with_spin_orbit_eV": 0.0, "states_at_fermi_level_with_spin_orbit_per_eV_per_atom": 0.34, "dimensions_of_bonding": 3, "is_polar": false, "nearest_neighbours_Å": {"Au–Sn": 2.76, "Au–In": 2.77}, "neighbours": {"Au1": "2 Sn at 2.76 Å, 3 In (2 at 2.77 and 1 at 2.92 Å) and 2 Au at 2.81 Å", "Au2": "6 In (4 at 2.85 and 2 at 2.88 Å) and 2 Sn at 2.90 Å", "In1": "4 Au at 2.85 Å, 5 In (1 at 3.23 and 4 at 3.36 Å) and 1 Sn at 3.23 Å", "In2": "5 Au (2 at 2.77, 2 at 2.88 and 1 at 2.92 Å), 1 In at 3.23 Å and 4 Sn at 3.36 Å", "Sn": "4 Au (2 at 2.76 and 2 at 2.90 Å) and 5 In (1 at 3.23 and 4 at 3.36 Å)"}, "lowest_mixture_of_other_formulas": [{"formula": "AuIn2", "space_group": "Fm-3m", "share_of_atoms": 0.48, "formation_energy_eV_per_atom": -0.312, "structure_is_from": "the Materials Project"}, {"formula": "Au2InSn", "space_group": "P2_1/m", "share_of_atoms": 0.32, "formation_energy_eV_per_atom": -0.214, "structure_is_from": "Alexandria"}, {"formula": "Au2Sn3", "space_group": "Pnma", "share_of_atoms": 0.2, "formation_energy_eV_per_atom": -0.115, "structure_is_from": "our own calculations"}], "energy_above_that_mixture_meV_per_atom": 32}, "structure": {"cell": {"a": 4.742, "b": 21.569, "c": 4.761}, "sites": [["Au", "4c", 0, 0.0348, 0.25], ["Au", "4c", 0, 0.3233, 0.25], ["In", "4c", 0, 0.7497, 0.25], ["In", "4c", 0, 0.8992, 0.25], ["Sn", "4c", 0, 0.5998, 0.25]], "relaxed_in": "r²SCAN", "before_relaxation": {"source": "a calculated one from the Alexandria database", "space_group": "P2_1/m", "cell": {"a": 4.782, "b": 4.835, "c": 11.164, "beta": 101.84}, "sites": [["Au", "2e", 0.0377, 0.25, 0.0689], ["Au", "2e", 0.3231, 0.25, 0.6467], ["In", "2e", 0.7511, 0.25, 0.4977], ["In", "2e", 0.896, 0.25, 0.7986], ["Sn", "2e", 0.6006, 0.25, 0.2005]]}}, "notes_on_the_results": {"notes": ["DFT reaches this structure both by itself and after a learned potential has taken the relaxation's first steps. No distortion of lower symmetry was looked for, except any that an order of spins or orbitals brings, so the crystal may be unstable against one.", "The crystal's relaxation began in space group P2_1/m with 10 atoms in the primitive cell, and ended within 0.03 Å of the higher symmetry of space group Cmcm.", "The relaxed crystal is itself among the listed phases, one from Alexandria.", "No lower state came from starting with parallel spins."]}, "run_times": {"relaxation_and_ground_state": ["The learned potential PET-MAD, first guess at the structure, which DFT may not use (10 atoms): 18 s on 4 vCPUs (AMD EPYC).", "Our DFT code, r²SCAN single point, 3 runs (10 atoms): from 13 s to 18 s (both of those: 40 k-points, spin-polarised) on 4 vCPUs (AMD EPYC), summing to 47 s.", "Our DFT code, r²SCAN single point, 2 runs (10 atoms, 140 k-points, spin-polarised, light settings): 9 s each on 16 vCPUs (AMD EPYC).", "Our DFT code, r²SCAN relaxation, 3 runs (10 atoms): from 9 s (60 k-points, 5 steps) to 24 s (396 k-points, 5 steps) on 16 vCPUs, summing to 49 s.", "Our DFT code, r²SCAN single point with band energies (10 atoms, 168 k-points, bands at 280 k-points): 10 s on 16 vCPUs (AMD EPYC).", "Our DFT code, r²SCAN single point with density of states (10 atoms, 72 k-points, 576-point k-mesh for the density of states): 20 s on 16 vCPUs (AMD EPYC).", "Our DFT code, r²SCAN+SOC single point with density of states (10 atoms, 72 k-points, 576-point k-mesh for the density of states): 65 s on 16 vCPUs (AMD EPYC).", "Together these used 48 vCPU-minutes."]}}